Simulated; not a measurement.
{"formula": "Ca3PtGa3Si2", "space_group": "P-62m", "property": "optical response and colour of a metal", "method": {"name": "r²SCAN", "program": "dft", "known_error": "In our tests on 21 metals, its reflectance near 633 nm missed the measured one by 4 percentage points in the median, but by 19 to 28 in copper, TiN and AuAl₂, and in an earlier test by 38 in VN."}, "notes": ["The spectrum is that of independent particles, without local fields or spin–orbit coupling. The free electrons' damping isn't calculated, but taken as 0.1 eV. The transitions between bands are smeared by 0.1 eV, and their lifetimes, which would smooth peaks and dips, are left out.", "A reflectance is a flat surface's at normal incidence, and the colour is that of its mirror reflection in daylight. They and ε are means over polarisations. The film is free-standing and has that mean ε, and the sunlight is AM1.5G. The sphere is far smaller than the wavelength, and a value for a range is a mean over photon energy. The dip is the lowest clear local minimum from 390 to 750 nm, and its place is only rough.", "The lowest plasmon is taken as the first energy at which ε₁ rises through zero with an ε₂ under 2, or under 5 if that zero is sharp. The strongest peak of energy loss can lie far higher. Over 8 eV ε₁ often grazes zero, so the plasmon can be many eV wide, and another zero could have counted. Its energy hasn't been tested against measurement."], "values": {"unscreened_plasma_energy_of_free_electrons_eV": 3.42, "least_unscreened_plasma_energy_over_polarisations_eV": 2.88, "polarisation_of_plasmon_and_onset": "across c", "lowest_plasmon_eV": 13.94, "interband_onset_eV": null, "reflectance_percent": {"450 nm": 55, "550 nm": 56, "633 nm": 53, "650 nm": 53}, "permittivity_at_633_nm": {"ε1": 5.0, "ε2": 23}, "dip_in_reflectance": {"wavelength_nm": 620, "reflectance_percent": 53}, "interband_ε2": {"0.5 eV": 9.9, "0.75 eV": 7.1, "1 eV": 16, "1.25 eV": 23, "1.5 eV": 30, "2 eV": 23, "3 eV": 14, "5 eV": 8.1}, "colour_CIELAB": {"L*": 79, "a*": -3, "b*": 0, "C*": 3}, "sunlight_absorbed_by_an_opaque_piece_percent": 47, "daylight_through_a_10_nm_film_percent": 19, "width_of_hyperbolic_range_eV": 0.0, "absorption_of_a_small_sphere_in_water_um2_per_um3": {"400 to 700 nm": 14, "700 to 1350 nm": 3.4}, "mean_interband_ε2_from_800_to_2500_nm": 17}, "structure": {"cell": {"a": 6.875, "c": 4.336}, "sites": [["Ca", "3f", 0.424, 0, 0], ["Pt", "1a", 0, 0, 0], ["Ga", "3g", 0.7619, 0, 0.5], ["Si", "2d", "1/3", "2/3", 0.5]], "relaxed_in": "r²SCAN", "starting_structure": "a calculated one from the Alexandria database"}, "ground_state": {"method": "r²SCAN", "program": "dft", "energy_above_hull_meV_per_atom": 90, "magnetic_order": "none"}, "notes_on_the_results": {"notes": ["The free electrons' plasma energy is 3.42 eV (3.7 across c and 2.9 along c). The plasmon is given for light polarised across c, where the crystal conducts best. That polarisation's ε₁ first rises through zero at 0.70 eV, but with an ε₂ of 10 that is too damped to count as a plasmon. The lowest zero that is sharp, or has little loss, is the plasmon at 13.94 eV.", "Up to 8 eV, the mean ε₂ of the transitions between bands has local peaks of 32 at 1.6 eV and 11 at 4.4 eV. For light polarised across c, the ε₂ of the transitions between bands is already over 1 at 0.3 eV, the lowest energy that is looked at, so no onset is given. A clear window, in which it stays under 1 just above the plasmon, is looked for only where the plasmon lies under 5 eV.", "At 633 nm, depending on the polarisation, it reflects 52% across c and 55% along c, a contrast of 3 points.", "The absorption of a small sphere of it in water has no strong, clear peak between 0.5 and 5 eV, but rises to 71 μm² per μm³ by 5 eV. The sphere's plasmon needs ε₁ near −3.5 and a small ε₂.", "From 3.19 eV to 4.57 eV, ε₁ is negative for one polarisation and positive for another, and that is the widest of several such stretches. But to count as hyperbolic it has to be larger in size than ε₂ in both, and no such range is 0.05 eV wide. Within that stretch it comes nearest at 3.80 eV, where ε is −7.0 + 9.4i across c and 5.3 + 6.7i along c."]}, "run_times": {"this_property": ["r²SCAN single point with independent-particle optics (9 atoms, 490 k-points, 120 bands, k·p interpolation between the k-points): 1.8 min on 4 vCPUs (Intel Xeon)."]}}